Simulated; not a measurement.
{"formula": "Sc2TaWC4", "space_group": "P2/m", "property": "optical response and colour of a metal", "method": {"name": "r²SCAN", "program": "dft", "known_error": "In our tests on 21 metals, its reflectance near 633 nm missed the measured one by 4 percentage points in the median, but by 19 to 28 in copper, TiN and AuAl₂, and in an earlier test by 38 in VN."}, "notes": ["The spectrum is that of independent particles, without local fields or spin–orbit coupling. The free electrons' damping isn't calculated, but taken as 0.1 eV. The transitions between bands are smeared by 0.1 eV, and their lifetimes, which would smooth peaks and dips, are left out.", "A reflectance is a flat surface's at normal incidence, and the colour is that of its mirror reflection in daylight. They and ε are means over polarisations. The film is free-standing and has that mean ε, and the sunlight is AM1.5G. The sphere is far smaller than the wavelength, and a value for a range is a mean over photon energy.", "The lowest plasmon is taken as the first energy at which ε₁ rises through zero with an ε₂ under 2, or under 5 if that zero is sharp. The strongest peak of energy loss can lie far higher. Over 8 eV ε₁ often grazes zero, so the plasmon can be many eV wide, and another zero could have counted. Its energy hasn't been tested against measurement."], "structure": {"cell": {"a": 5.468, "b": 3.155, "c": 5.58, "beta": 109}, "sites": [["Sc", "1a", 0, 0, 0], ["Sc", "1e", 0.5, 0.5, 0], ["Ta", "1f", 0, 0.5, 0.5], ["W", "1g", 0.5, 0, 0.5], ["C", "2m", 0.248, 0, 0.7326], ["C", "2n", 0.2598, 0.5, 0.2682]], "relaxed_in": "r²SCAN", "starting_structure": "a calculated one from the Alexandria database"}, "values": {"unscreened_plasma_energy_of_free_electrons_eV": 4.91, "least_unscreened_plasma_energy_over_polarisations_eV": 4.67, "polarisation_of_plasmon_and_onset": "none, as they are those of the mean ε", "lowest_plasmon_eV": 22.17, "interband_onset_eV": null, "reflectance_percent": {"450 nm": 41, "550 nm": 45, "633 nm": 46, "650 nm": 46}, "permittivity_at_633_nm": {"ε1": 6.8, "ε2": 17}, "interband_ε2": {"0.5 eV": 15, "0.75 eV": 12, "1 eV": 9.4, "1.25 eV": 9.6, "1.5 eV": 11, "2 eV": 17, "3 eV": 10, "5 eV": 11}, "colour_CIELAB": {"L*": 73, "a*": 0, "b*": 4, "C*": 4}, "sunlight_absorbed_by_an_opaque_piece_percent": 52, "daylight_through_a_10_nm_film_percent": 29, "width_of_hyperbolic_range_eV": 0.0, "absorption_of_a_small_sphere_in_water_um2_per_um3": {"400 to 700 nm": 15, "700 to 1350 nm": 8.5}, "mean_interband_ε2_from_800_to_2500_nm": 11}, "ground_state": {"method": "r²SCAN", "program": "dft", "energy_above_hull_meV_per_atom": 0, "magnetic_order": "none"}, "notes_on_the_results": {"notes": ["The free electrons' plasma energy is 4.91 eV (5.0 at 26° from a, 5.0 along b and 4.7 at 45° from c). The mean ε₁ first rises through zero at 1.18 eV, but with an ε₂ of 11 that is too damped to count as a plasmon. The lowest zero that is sharp, or has little loss, is the plasmon at 22.17 eV.", "Up to 8 eV, the mean ε₂ of the transitions between bands has local peaks of 17 at 2.0 eV and 12 at 4.7 eV. It is already over 1 at 0.3 eV, the lowest energy that is looked at, so no onset is given. A clear window, in which it stays under 1 just above the plasmon, is looked for only where the plasmon lies under 5 eV.", "At 633 nm, depending on the polarisation, the reflectance runs from 40 to 49%, a contrast of 9 points.", "Between 0.5 and 5 eV, a small sphere of it in water absorbs with its most prominent peak at 1.15 eV, where its cross-section for each volume is 11 μm² per μm³ and ε is −2.8 + 8.5i for the polarisation that absorbs most. By 5 eV that cross-section has risen further, to 39. The sphere's plasmon needs ε₁ near −3.5 and a small ε₂.", "From 6.28 eV to 7.07 eV, ε₁ is negative for one polarisation and positive for another, and that is the widest of several such stretches. But to count as hyperbolic it has to be larger in size than ε₂ in both, and no such range is 0.05 eV wide. Within that stretch it comes nearest at 6.96 eV, where ε is −0.67 + 9.0i along b and 0.47 + 9.1i at 7° from a."]}, "run_times": {"this_property": ["r²SCAN single point with independent-particle optics (8 atoms, 616 k-points, 51 empty bands, k·p interpolation between the k-points): 20 min on 4 vCPUs (AMD EPYC)."]}}